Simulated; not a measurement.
{"formula": "Na2CdGe2S6", "space_group": "Cc", "property": "elastic stiffness", "method": {"name": "r²SCAN, from the stresses under strains of about 1% with the atoms relaxed, at 0 K", "program": "dft", "known_error": "In our tests of r²SCAN on semiconductors and insulators without moments, the bulk modulus was typically 6% from the measured one (167 crystals), and the shear modulus 4%, mostly too high (57)."}, "notes": ["The constants are the independent ones, in Voigt's notation, with x along a and y in the plane of a and b.", "The first three moduli are a polycrystal's, as Hill's means of Reuss's and Voigt's bounds, and they give the sound speeds and the Debye temperature. The hydrostatic bulk modulus is a single crystal's, in the limit of zero pressure. The minimum conductivity is Cahill's estimate of what vibrations alone would carry in the same solid fully disordered, at high temperature, and isn't the crystal's.", "An elastically stable crystal can still have unstable vibrations.", "The remaining notes are on the crystal's structure and ground state.", "The gap in r²SCAN is typically 20 to 30% too narrow, by our tests."], "structure": {"cell": {"a": 7.338, "b": 12.692, "c": 11.657, "beta": 98.74}, "sites": [["Na", "4a", 0, 0.0091, 0], ["Na", "4a", 0.109, 0.3001, 0.6366], ["Cd", "4a", 0.1693, 0.2503, 0.2895], ["Ge", "4a", 0.0419, 0.6385, 0.512], ["Ge", "4a", 0.3565, 0.0234, 0.7637], ["S", "4a", 0.0962, 0.0553, 0.2746], ["S", "4a", 0.1125, 0.4327, 0.8468], ["S", "4a", 0.304, 0.3417, 0.1265], ["S", "4a", 0.3497, 0.1864, 0.8159], ["S", "4a", 0.3707, 0.2804, 0.485], ["S", "4a", 0.3908, -0.0012, 0.575]], "relaxed_in": "r²SCAN", "starting_structure": "a measured one from the Crystallography Open Database"}, "values": {"bulk_modulus_GPa": 25.8, "shear_modulus_GPa": 12.9, "young_modulus_GPa": 33.1, "poisson_ratio": 0.29, "elastically_stable": true, "elastic_constants_GPa": {"C11": 32.9, "C12": 19.9, "C13": 14.1, "C22": 47.4, "C23": 18.8, "C33": 53.0, "C44": 16.2, "C55": 9.8, "C66": 14.4, "C15": 0.3, "C25": 3.0, "C35": 1.4, "C46": 2.6}, "density_g_per_cm3": 3.07, "hydrostatic_bulk_modulus_GPa": 25.2, "bulk_modulus_bounds_GPa": [25.2, 26.5], "shear_modulus_bounds_GPa": [12.3, 13.4], "universal_anisotropy_index": 0.52, "bulk_over_shear_modulus": 2.01, "young_moduli_along_x_y_z_GPa": [23.6, 32.5, 44.0], "linear_compressibilities_along_x_y_z_per_TPa": [20.8, 8.52, 10.4], "longitudinal_sound_speed_km_per_s": 3.74, "transverse_sound_speed_km_per_s": 2.05, "mean_sound_speed_km_per_s": 2.28, "debye_temperature_K": 234, "minimum_lattice_thermal_conductivity_W_per_m_K": 0.52}, "measured": ["Measured: density 3.121 g/cm³ (monoclinic, calculated from X-ray cell).", "Measured: density 3.128 g/cm³ (monoclinic, calculated from X-ray cell)."], "ground_state": {"method": "r²SCAN", "program": "dft", "energy_above_hull_meV_per_atom": 0, "magnetic_order": "none"}, "run_times": {"this_property": ["r²SCAN relaxation in a fixed cell for the elastic constants, 9 runs (22 atoms, 45 k-points): from 32 s (5 steps) to 63 s (6 steps) on 16 vCPUs (AMD EPYC), summing to 7.0 min."]}}